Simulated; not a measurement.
{"fragment": "Al(C2H5)3", "formula": "AlC6H15", "covered_by": "(EtCp)*, 5 in the cell, or 3.0 a nm²", "abbreviations": {"EtCp": "ethylcyclopentadienyl, C7H9"}, "face": "NiAl(110)", "about": "Part of a network of reactions for the thermal atomic layer deposition of NiAl on itself. The slab was cut from the crystal at rev-vdW-DF2's lattice (a = 2.881 Å), and is 6.2 Å thick, with its lowest 50% of atoms held and Al and Ni outermost. In rev-vdW-DF2 it had the lowest surface energy of 8 endings of 5 low-index faces that aren't polar, each in its smallest cell, at chemical potentials midway between those of the film's equilibria with its two neighbouring solids. In rev-vdW-DF2's tests of this slab with Cl, CO and an adatom, a finer k-mesh than the energies' moved an energy of adsorption by up to 0.02 eV (1.2%), a wider cell (where the site was the same) by 0.01 eV (1.1%), and more held layers by 0.04 eV (2.9%), where the percentages are of those energies' mean size.", "method": "Plane-wave PAW DFT in our DFT code. rev-vdW-DF2 made the structures and vibrations, from starts that learned potentials proposed, and r²SCAN+rVV10, optB88-vdW and RPBE are single points on those structures. optB88-vdW is close kin to rev-vdW-DF2, so their agreement shows little. RPBE has no dispersion, so it binds large fragments too weakly, to the slab and to each other. A star marks what is adsorbed. Energies are electronic, with no zero-point energy unless they say so. PET-MAD ran with D3 dispersion. The slab is Al56Ni56, with its lowest 56 atoms held, in a cell of 1.64 nm² by 27.5 Å, with a dipole correction. Its k-mesh is 2×2 shifted for structures and 3×3 for energies, which are extrapolated from a Gaussian smearing of 0.2 eV. Each energy had a search for lower electronic states. rev-vdW-DF2's also tested for a magnet, and the other methods have spin only where it found one. In a bond or a structure the slab's atoms are marked (s) and the layer's (l), and z is from the slab's highest atom under the layer alone. Atoms count as bonded within 1.22 times the sum of their covalent radii plus 0.1 Å, and hollows of different stacking aren't told apart. Wavenumbers are with the slab held still, so by the reduced mass the stretch of a bond to one of its atoms is too low, by up to about half where that atom is much the lighter. The layer is held still too, so the stretch of a heavy atom's bond to one of its light atoms can be several times too low. The layer's copies are spectators, and whatever the equation names is added to them. Every structure has that same count, which stay whole on the slab but are arranged anew, and its energy is taken against the layer alone, as its own search arranged it, which needn't be the lowest way. What is added can squeeze the spectators into the rest of a small cell, which can cost more than on a wide face at this coverage. Only a metal atom that is added, bare or in a complex, may bond to spectators, and not if one of its ligands is their like. Any other bond to one counts as another species, and so as another step. Whether such a layer would form, or last at a process's temperature, isn't tested here.", "the_layer_alone_in_rev-vdW-DF2": {"copies_by_their_bonds": {"C to 1 Al; C to 1 Al and 1 Ni; C to 1 Ni (×3)": 1, "C to 1 Al; C to 1 Ni": 1, "C to 1 Al": 1, "C to 1 Al; C to 1 Al and 1 Ni (×2); C to 1 Ni (×2)": 1, "C to 1 Al (×2); C to 1 Ni": 1}}, "known_errors": ["Against 9 binding energies of H, O and small molecules on Ru, Rh and Ir, derived from measurements, the mean absolute error was 0.33 eV (29% of the mean size) in rev-vdW-DF2, 0.49 (43%) in r²SCAN+rVV10, 0.33 (29%) in optB88-vdW and 0.29 (25%) in RPBE. In rev-vdW-DF2, all of them were too strong. RPBE's error is mostly that of NH₃ and two alkanes, which it binds too weakly or not at all. In rev-vdW-DF2, 7 differences between them of over 0.2 eV (0.61 on average) were 25% off, and 100% had the right sign. So rev-vdW-DF2 missed our pass mark (0.2 eV and 25%, with differences under 50% off and 85% right in sign). Trends between faces are barely tested. No measured case had a halogen, a precursor or a large ligand, or was on Mo or a compound.", "In all 26 whole reactions that were checked against tabulated enthalpies (of metal halides, carbonyls and RuO₄), all four methods put the way from the gaseous precursor to the film too far uphill, by a mean 1.6 to 1.9 eV a molecule (47% to 57% of the mean size). Their spread doesn't show this error, and how it's shared among the steps is unknown.", "That check is of clean faces. Among spectators only two values were checked, water's binding among O on Ru and CO's barrier to burning among O on Rh (with 0.44 of a layer, against the measured 0.5), and the mean absolute error was 0.18 eV (20% of the mean size) in rev-vdW-DF2, 0.33 (37%) in r²SCAN+rVV10, 0.18 (21%) in optB88-vdW and 0.27 (30%) in RPBE. These are too few for a pass.", "A lower arrangement may exist. A fragment that is no step's reactant has seldom had such a start.", "Of 161 random states and tops on covered faces, a search twice as long from another seed found one lower by over 0.1 eV for 29 (18%), by 1.12 eV at most, and only a higher one for 25. It found one for 1 of the 2 that had none.", "In 14 random cases with no spin in the narrower cells, VASP's r²SCAN+rVV10 gave the saddles' heights over their two ends within 0.008 eV of this program's on average (1.0% of their mean size), and 0.04 eV at worst."], "search": "The learned potential PET-MAD relaxed 56 starts, and then 48 changes to the lowest. The starts brought the free molecule down onto the layer or into a hole in it, or took its poses from the clean face, so a lower form may lie behind a barrier. Some were set aside, as a spectator rose out of contact with the slab (10 starts); it bonded to a spectator (3 starts); a spectator broke up (2 starts); it broke up (2 starts). Another learned potential relaxed the lowest again. DFT relaxed 4 of the proposed structures.", "reaction": "Al(C2H5)3(g) → Al(C2H5)3*", "its_energy_eV": {"covered": {"rev-vdW-DF2": -1.11, "r²SCAN+rVV10": -1.13, "optB88-vdW": -1.43, "RPBE": 0.13, "range": "1.56 eV, 164% of their mean size (0.32 eV without RPBE)", "signs": "differ, but only by RPBE's"}, "clean": {"rev-vdW-DF2": -1.2, "r²SCAN+rVV10": -1.37, "optB88-vdW": -1.25, "RPBE": 0.16}}, "rise_from_the_clean_face_eV": {"rev-vdW-DF2": 0.08, "r²SCAN+rVV10": 0.25, "optB88-vdW": -0.18, "RPBE": -0.04, "range": "0.43 eV, 313% of their mean size (0.43 eV without RPBE)", "signs": "differ"}, "in_rev-vdW-DF2": {"bonded": "it lies clear of the slab; Al to a spectator's C", "bonded_on_the_clean_face": "Al to 2 Al and 2 Ni; C to 1 Al", "bonds_to_the_slab_Å": "none, and the nearest contact is 3.99 Å", "own_bonds_Å": {"Al1–C2": 1.99, "C2–C5": 1.54, "Al1–C9": 2.0, "C9–C12": 1.54, "Al1–C16": 2.01, "C16–C19": 1.53}, "bader_charge_e": -0.02, "bader_charges_e": {"Al1": 2.24, "C2": -0.64, "C5": 0.04, "C9": -0.62, "C12": 0.03, "C16": -0.6, "C19": 0.03}, "work_function_eV": {"the_layer_alone": 3.74, "with_it": 4.39}, "wavenumbers_cm-1": "45 55 62 73 82 91 99 107 115 119 132 137 202 216 225 249 280 315 472 539 581 599 607 638 885 895 897 922 927 932 980 986 988 1153 1164 1170 1211 1211 1214 1354 1360 1361 1387 1396 1399 1440 1442 1446 1449 1454 1455 2878 2889 2892 2893 2906 2911 2926 2930 2945 2949 2955 2958 2976 2978 2979", "to_the_nearest_spectators_Å": ["Al1–C(l) 2.41", "H17–H(l) 1.83", "H18–H(l) 2.32"], "structure_Å": "Al1 0.00 0.00 5.05; C2 -1.31 -1.29 5.80; H3 -1.67 -1.97 5.01; H4 -2.22 -0.73 6.12; C5 -0.78 -2.11 6.99; H6 -0.54 -1.47 7.85; H7 0.15 -2.65 6.73; H8 -1.50 -2.87 7.35; C9 1.75 0.20 5.99; H10 1.53 0.21 7.07; H11 2.39 -0.70 5.84; C12 2.54 1.47 5.61; H13 1.94 2.38 5.78; H14 3.47 1.59 6.20; H15 2.83 1.47 4.55; C16 -0.63 1.73 4.26; H17 -1.44 1.50 3.55; H18 0.20 2.14 3.65; C19 -1.12 2.82 5.24; H20 -1.43 3.75 4.73; H21 -1.98 2.47 5.83; H22 -0.33 3.09 5.96; C(l) 0.77 -0.90 2.95; H(l) -2.44 1.93 2.08; H(l) 1.49 3.65 2.45"}, "notes": ["Some of the clean face's values are from a cell of another width.", "Al(C2H5)3* is bound differently on the clean face (Al to 2 Al and 2 Ni; C to 1 Al), so the two faces' values are of unlike states."], "doubts": ["Some of these results are doubtful; see the notes after them."], "notes_on_the_results": {"doubts": ["On PET-MAD 9 of 56 starts of Al(C2H5)3* broke up, so it may split where it reaches the slab, as most of those starts put it in a ready hole in the layer. Its state is only the lowest that stayed whole."]}, "run_times": ["a search for a fragment's layers with the learned potential PET-MAD (256 atoms): 5,318 s on 16 vCPUs (AMD EPYC).", "anneals by molecular dynamics, and relaxations with a learned potential, and not DFT (192 atoms): 163 s on one shared H100.", "relaxations with a learned potential, and not DFT, 2 runs (192 to 214 atoms): 3 s each on one shared H100.", "rev-vdW-DF2 relaxation of a slab in our DFT code, 8 runs (192 to 214 atoms): 306 to 688 s each on 16 vCPUs (AMD EPYC, Intel Xeon).", "rev-vdW-DF2 single point on a slab in our DFT code, with a search for lower electronic states, 4 runs (192 atoms): 50 to 660 s each on 16 vCPUs (AMD EPYC).", "a search for a fragment's poses with the learned potential PET-MAD (134 atoms): 1,502 s on 16 vCPUs (AMD EPYC).", "a search for a fragment's poses among spectators with the learned potential PET-MAD (214 atoms): 5,070 s on 16 vCPUs (Intel Xeon).", "r²SCAN+rVV10 single point on a slab in our DFT code, with a search for lower electronic states, 2 runs (192 atoms): 382 to 423 s each on 16 vCPUs (AMD EPYC).", "optB88-vdW single point on a slab in our DFT code, with a search for lower electronic states, 2 runs (192 atoms): 108 to 119 s each on 16 vCPUs (AMD EPYC).", "RPBE single point on a slab in our DFT code, with a search for lower electronic states, 2 runs (192 atoms): 78 to 93 s each on 16 vCPUs (AMD EPYC).", "rev-vdW-DF2 single point on a slab in our DFT code, with a search for lower electronic states, 2 runs (214 atoms): 228 to 361 s each on 32 vCPUs (AMD EPYC).", "rev-vdW-DF2 force constants of an adsorbate by finite differences in our DFT code, 4 runs (214 atoms): 948 to 1,604 s each on 16 vCPUs (AMD EPYC, Intel Xeon).", "r²SCAN+rVV10 single point on a slab in our DFT code, with a search for lower electronic states, 2 runs (214 atoms): 160 to 218 s each on 32 vCPUs (AMD EPYC).", "optB88-vdW single point on a slab in our DFT code, with a search for lower electronic states, 2 runs (214 atoms): 86 to 96 s each on 32 vCPUs (AMD EPYC, Intel Xeon).", "RPBE single point on a slab in our DFT code, with a search for lower electronic states, 2 runs (214 atoms): 41 to 117 s each on 32 vCPUs (AMD EPYC, Intel Xeon).", "rev-vdW-DF2 relaxation with a molecule's height held in our DFT code, with the learned potential PET-MAD choosing the steps (214 atoms): 388 s on 16 vCPUs (Intel Xeon)."]}